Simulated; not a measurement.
{"formula": "CaCo6Sb4", "space_group": "P-6m2", "property": "relaxed structure and formation energy", "method": {"name": "r²SCAN", "program": "dft", "known_error": "On magnetic metals in our tests, it missed measured formation enthalpies by 0.08 eV per atom and volumes by 2% on average. Its competing phases and elements may have used any of our builds. Put on one zero, their energies agreed within 0.13 meV per atom in nine of ten, but about one magnetic run in fifty ended in another state."}, "notes": ["A learned potential took the relaxation's first steps, and DFT finished it. No distortion of lower symmetry was looked for, except any that an order of spins or orbitals brings, so the crystal may be unstable against one.", "The values with spin–orbit coupling rest on a further run, with no atom moved and the spins started along c. All the others leave it out.", "The hull is built from a list of measured and predicted phases of these elements, in the same method. Most of those were relaxed by a learned potential and then loosely by DFT, which in a few left the potential's cell as it was.", "In our tests the cohesive energies of 22 transition metals missed by 0.4 eV per atom on average, and a compound carries its elements' errors in proportion.", "The states at the Fermi level are averaged over about 0.1 eV.", "A label such as Co1 counts that element's sites, in the structure's order.", "Our list of phases has no other structure of this formula, so none was compared.", "r²SCAN puts the magnetic metals Cr, Fe and Co too low in energy beside many of their compounds, so one that has been made can seem unstable, most of all where that element is among its competing phases. In our tests, the formation energies of CoSb, Co₂P, Zr₂Co, HfCo₂, FeGe, FeSi and Cr₃Si lay about 0.1 to 0.2 eV per atom above measured ones, but those of Pt's alloys with Cr or Fe (CrPt₃, FePt, FePt₃ and Fe₃Pt) lay about as far below.", "r²SCAN can give a metal moments that are too large, or that the real one lacks, and can choose the wrong order."], "caution": "Some of these results are doubtful; see the notes after them.", "structure": {"cell": {"a": 7.189, "c": 4.038}, "sites": [["Ca", "1a", 0, 0, 0], ["Co", "3j", 0.5449, 0.4551, 0], ["Co", "3k", 0.2121, 0.7879, 0.5], ["Sb", "1c", "1/3", "2/3", 0], ["Sb", "3k", 0.8162, 0.1838, 0.5]], "relaxed_in": "r²SCAN", "before_relaxation": {"source": "a calculated one from the Alexandria database", "space_group": "P-6m2", "cell": {"a": 7.257, "c": 3.914}, "sites": [["Ca", "1a", 0, 0, 0], ["Co", "3j", 0.5385, 0.4615, 0], ["Co", "3k", 0.2072, 0.7928, 0.5], ["Sb", "1c", "1/3", "2/3", 0], ["Sb", "3k", 0.8128, 0.1872, 0.5]]}}, "values": {"formation_energy_eV_per_atom": -0.01, "energy_above_hull_meV_per_atom": 241, "cohesive_energy_eV_per_atom": 3.7, "band_gap_eV": 0.0, "states_at_fermi_level_per_eV_per_atom": 0.37, "unenhanced_sommerfeld_coefficient_mJ_per_K2_per_mol_of_atoms": 0.86, "density_g_per_cm3": 8.09, "volume_Å3_per_atom": 16.43, "magnetic_order": "ferromagnetic", "kind_of_order_is_decided_in_this_method": false, "net_moment_μB_per_formula_unit": 6.51, "formation_energy_with_spin_orbit_eV_per_atom": -0.008, "band_gap_with_spin_orbit_eV": 0.0, "states_at_fermi_level_with_spin_orbit_per_eV_per_atom": 0.37, "dimensions_of_bonding": 3, "is_polar": false, "nearest_neighbours_Å": {"Co–Sb": 2.48, "Co–Co": 2.61, "Ca–Sb": 3.05}, "neighbours": {"Ca": "6 Sb at 3.05 Å and 6 Co at 3.32 Å", "Co1": "6 Co (2 at 2.63 and 4 at 3.05 Å) and 5 Sb (1 at 2.63 and 4 at 2.65 Å)", "Co2": "4 Sb (2 at 2.48 and 2 at 2.52 Å), 6 Co (2 at 2.61 and 4 at 3.05 Å) and 2 Ca at 3.32 Å", "Sb1": "9 Co (6 at 2.52 and 3 at 2.63 Å)", "Sb2": "6 Co (2 at 2.48 and 4 at 2.65 Å), 2 Ca at 3.05 Å and 2 Sb at 3.23 Å"}, "lowest_mixture_of_other_formulas": [{"formula": "Co", "share_of_atoms": 0.455}, {"formula": "CoSb3", "space_group": "Im-3", "share_of_atoms": 0.364, "formation_energy_eV_per_atom": -0.142, "structure_is_from": "the Materials Project"}, {"formula": "CaSb", "space_group": "P-62m", "share_of_atoms": 0.182, "formation_energy_eV_per_atom": -1.098, "structure_is_by_analogy": true}], "energy_above_that_mixture_meV_per_atom": 241}, "notes_on_the_results": {"notes": ["The formation energy is relative to fcc Ca, ferromagnetic fcc Co (lower in r²SCAN than its usual form) and rhombohedral Sb.", "The magnetic order is undecided, since the lowest states are too close to rank with confidence."]}, "run_times": {"relaxation_and_ground_state": ["The learned potential PET-OMat, first guess at the structure, which DFT may not use (11 atoms): 13 s on 4 vCPUs (AMD EPYC).", "r²SCAN single point, 10 runs (11 atoms): from 20 s (225 k-points, light settings) to 79 s (225 k-points, spin-polarised, light settings) on 4 vCPUs (Intel Xeon), summing to 8.0 min.", "r²SCAN single point, 8 runs (spin-polarised): from 18 s (11 atoms, 588 k-points) to 5.8 min (22 atoms, 180 k-points, light settings) on 16 vCPUs (Intel Xeon), summing to 14 min.", "r²SCAN relaxation, 4 runs (spin-polarised): from 43 s (11 atoms, 250 k-points, 7 steps) to 4.4 min (44 atoms, 81 k-points, 6 steps) on 16 vCPUs (Intel Xeon), summing to 9.8 min.", "r²SCAN single point (11 atoms, 225 k-points, spin-polarised, light settings): 7.5 min on 4 vCPUs (Intel Xeon).", "r²SCAN single point with band energies (11 atoms, 576 k-points, bands at 120 k-points, spin-polarised): 51 s on 16 vCPUs (Intel Xeon).", "r²SCAN single point with density of states (11 atoms, 112 k-points, 896-point k-mesh for the density of states, spin-polarised): 34 s on 16 vCPUs (Intel Xeon).", "r²SCAN+SOC single point with density of states (11 atoms, 112 k-points, 896-point k-mesh for the density of states): 2.1 min on 16 vCPUs (Intel Xeon).", "Together these used 8.4 vCPU-hours."]}}